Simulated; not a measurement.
{"formula": "Hf2As", "space_group": "Pnma", "property": "relaxed structure and formation energy", "method": {"name": "r²SCAN", "program": "dft", "known_error": "On compounds other than oxides and halides in our tests, it missed measured formation enthalpies by 0.06 eV per atom and volumes by 1.6% on average. Its competing phases and elements may have used any of our builds. Put on one zero, their energies agreed within 0.13 meV per atom in nine of ten, but about one magnetic run in fifty ended in another state."}, "notes": ["A learned potential took the relaxation's first steps, and DFT finished it. No distortion of lower symmetry was looked for, except any that an order of spins or orbitals brings, so the crystal may be unstable against one.", "The values with spin–orbit coupling rest on a further run, with no atom moved. All the others leave it out.", "The hull is built from a list of measured and predicted phases of these elements, in the same method. Most of those were relaxed by a learned potential and then loosely by DFT, which in a few left the potential's cell as it was.", "In our tests the cohesive energies of 22 transition metals missed by 0.4 eV per atom on average, and a compound carries its elements' errors in proportion.", "The states at the Fermi level are averaged over about 0.1 eV.", "A label such as Hf1 counts that element's sites, in the structure's order.", "The formation energy is relative to hcp Hf and black As (not its usual form)."], "structure": {"cell": {"a": 7.213, "b": 3.576, "c": 8.963}, "sites": [["Hf", "4c", 0.0187, 0.25, 0.168], ["Hf", "4c", 0.1478, 0.25, 0.5627], ["As", "4c", 0.2734, 0.25, 0.8492]], "relaxed_in": "r²SCAN", "before_relaxation": {"source": "a calculated one from the Alexandria database", "space_group": "Pnma", "cell": {"a": 7.23, "b": 3.592, "c": 9.002}, "sites": [["Hf", "4c", 0.0198, 0.25, 0.1678], ["Hf", "4c", 0.148, 0.25, 0.5627], ["As", "4c", 0.2733, 0.25, 0.8487]]}}, "values": {"formation_energy_eV_per_atom": -0.867, "energy_above_hull_meV_per_atom": 37, "cohesive_energy_eV_per_atom": 6.06, "band_gap_eV": 0.0, "states_at_fermi_level_per_eV_per_atom": 0.5, "unenhanced_sommerfeld_coefficient_mJ_per_K2_per_mol_of_atoms": 1.17, "density_g_per_cm3": 12.41, "volume_Å3_per_atom": 19.27, "magnetic_order": "none", "formation_energy_with_spin_orbit_eV_per_atom": -0.869, "band_gap_with_spin_orbit_eV": 0.0, "states_at_fermi_level_with_spin_orbit_per_eV_per_atom": 0.5, "dimensions_of_bonding": 3, "is_polar": false, "nearest_neighbours_Å": {"Hf–As": 2.68}, "neighbours": {"Hf1": "5 As (2 at 2.77, 2 at 2.84 and 1 at 3.40 Å) and 10 Hf at 3.14 to 3.66 Å", "Hf2": "4 As (2 at 2.68, 1 at 2.72 and 1 at 2.81 Å) and 10 Hf at 3.00 to 3.66 Å", "As": "9 Hf (8 at 2.68 to 2.84 and 1 at 3.40 Å)"}, "lowest_mixture_of_other_formulas": [{"formula": "Hf7As4", "space_group": "C2/m", "share_of_atoms": 0.733, "formation_energy_eV_per_atom": -0.951, "structure_is_from": "the Materials Project"}, {"formula": "Hf3As", "space_group": "C2/c", "share_of_atoms": 0.267, "formation_energy_eV_per_atom": -0.719, "structure_is_from": "the Materials Project"}], "energy_above_that_mixture_meV_per_atom": 23}, "notes_on_the_results": {"notes": ["Through its 5 As, Hf1 shares edges with 12 Hf, and corners with 16 Hf (Hf–As–Hf 106 to 141°). Through its 4 As, Hf2 shares edges with 8 Hf, and corners with 16 Hf (Hf–As–Hf 84 to 138°).", "The crystal lies 37 meV per atom above another structure of this formula, one from the Materials Project in space group Pnnm. That structure has a formation energy of −0.904 eV per atom and 19.5 Å³ per atom, and is listed with 36 atoms in its primitive cell. On its own mesh of k-points, that structure's gap is zero in r²SCAN. The Materials Project or the COD lists a sample in that space group.", "No lower state came from starting with parallel or opposed spins."]}, "run_times": {"relaxation_and_ground_state": ["The learned potential PET-MAD, first guess at the structure, which DFT may not use (12 atoms): 15 s on 4 vCPUs (AMD EPYC).", "r²SCAN single point, 10 runs (12 atoms): from 18 s (144 k-points, light settings) to 3.5 min (144 k-points, spin-polarised, light settings) on 4 vCPUs (Intel Xeon), summing to 16 min.", "r²SCAN single point, 3 runs (spin-polarised, light settings): from 21 s (12 atoms, 144 k-points) to 61 s (24 atoms, 72 k-points) on 16 vCPUs (Intel Xeon), summing to 2.0 min.", "r²SCAN relaxation (12 atoms, 168 k-points, 6 steps): 19 s on 16 vCPUs (Intel Xeon).", "r²SCAN single point with band energies (12 atoms, 192 k-points, bands at 198 k-points): 25 s on 16 vCPUs (Intel Xeon).", "r²SCAN single point with density of states (12 atoms, 108 k-points, 864-point k-mesh for the density of states): 24 s on 16 vCPUs (Intel Xeon).", "r²SCAN+SOC single point with density of states (12 atoms, 108 k-points, 864-point k-mesh for the density of states): 1.7 min on 16 vCPUs (Intel Xeon).", "Together these used 2.4 vCPU-hours."]}}